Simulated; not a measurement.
{"formula": "Zn2SnSe4", "space_group": "I-4", "property": "point defect", "of": {"defect": "Li on Zn's site", "site": ["Zn", "2a", 0, 0, 0]}, "method": {"name": "HSE06 supercell at one k-point, with the atoms held where r²SCAN+rVV10 left them after a search in PBEsol, and corrected for its size", "program": "VASP 6.6.1, with our DFT code for the band gap and the permittivities, and pydefect 0.10.1 for the correction"}, "notes": ["Only the nearest neighbours are listed, so longer bonds may be left out.", "A shallow level's depth isn't the hybrid's own, since the model takes its mass and permittivity from the study in r²SCAN.", "The remaining notes are on the crystal's structure and ground state.", "The gap in r²SCAN+rVV10 is typically 20 to 30% too narrow, by our tests.", "With spin–orbit coupling a gap in r²SCAN+rVV10 is usually too narrow, so it needn't be nearer the real one than the gap without."], "caution": "Some of these results are doubtful; see the notes after them.", "values": {"host_band_gap_eV": 1.77, "stable_charges": [0, -1], "transition_levels": [{"charges": "0/-1", "above_valence_band_eV": 0.07, "below_conduction_band_eV": 1.7, "kind": "shallow acceptor"}]}, "structure": {"cell": {"a": 5.586, "c": 11.244}, "sites": [["Zn", "2a", 0, 0, 0], ["Zn", "2c", 0, 0.5, 0.25], ["Sn", "2b", 0, 0, 0.5], ["Se", "8g", 0.2277, 0.2586, 0.8634]], "relaxed_in": "r²SCAN+rVV10", "starting_structure": "a calculated one from the Alexandria database"}, "ground_state": {"method": "r²SCAN+rVV10", "program": "our DFT code", "energy_above_hull_meV_per_atom": 27, "magnetic_order": "none"}, "notes_on_the_results": {"notes": ["Charges from +1 to −1 were calculated, in a supercell of 56 atoms whose images lie 11.2 Å apart. There, at one mean-value k-point, away from Γ, VASP relaxed nine defect structures with PBEsol, and then, with r²SCAN+rVV10, the best at each charge that the defect held. A relaxation stops, often at its first step in the second functional, once it is predicted to gain under 4 meV more in the first or 8 meV in the second, and that gain is counted. One that runs out of steps may have up to 50 meV left. The size correction (after Kumagai and Oba) uses a static permittivity of 10.3 to 10.5 by axis. Of two sites it is on the one that is lowest at a charge of −1, by 0.09 eV in PBEsol. Its other charges were started only there, and on another site its levels may differ.", "VASP then ran HSE06 on two of the defect's structures and on the perfect cell, with the atoms held. Those are the states that were stable in r²SCAN or might become so, and the hybrid hasn't tested any other charge. The valence-band top is the perfect cell's highest level, moved by r²SCAN's step from its k-point to the true top, and the gap of 1.8 eV is HSE06's by our DFT code. These values leave out spin–orbit coupling, which narrows the ground state's gap by 0.11 eV.", "As the Fermi level rises through the gap, the defect's charge goes from 0 to −1. (0/−1) is shallow: no deeper state of its hole was found, and a hydrogen-like model with a calculated band mass of 0.56 free-electron masses binds it by roughly 0.07 eV. No positive state was found to be stable in the gap.", "Counting from the valence-band top, the study from r²SCAN+rVV10's energies, in the same gap, has (0/−1) shallow, about 0.07 eV from the valence-band top by a hydrogen-like model.", "At a charge of −1, it has 4 Se at 2.51 to 2.55 Å, where Zn had 4 Se at 2.46 Å.", "In HSE06 some of the charge is in a band at a charge of 0, so that state is left out.", "These further numbers aren't settled. A state at a charge of 0 isn't counted, since some of the charge is in a band. If it is counted, then by HSE06's own states, at 0 and −1, (0/−1) lies 0.15 eV above the valence-band top. The energy of so spread a hole depends on the cell. At its one k-point, the perfect crystal's highest filled level lies 0.12 eV below the valence-band top, and the hole gains up to 0.09 eV by exchange with itself.", "Another form of this crystal is 2 meV per atom lower, so this one may be unstable to a distortion that this supercell can't hold."], "on_the_method": {"known_error": "Only two deep acceptors' levels were checked, which were 0.06 and 0.13 eV deeper than measured."}}, "run_times": {"this_property": ["Our DFT code, r²SCAN single point, 2 runs (7 atoms): 6 s (4×4×4 k-mesh) and 11 s (245 k-points) on 4 vCPUs (AMD EPYC).", "Our DFT code, r²SCAN single point with band energies, 3 runs (7 atoms): from 7 s (4×4×4 k-mesh, bands at 3 k-points) to 11 s (4×4×4 k-mesh, bands at 49 k-points) on 4 vCPUs (AMD EPYC), summing to 26 s.", "Our DFT code, HSE06 single point with band energies (7 atoms, 5×5×5 k-mesh, bands at 2 k-points): 86 s on 16 vCPUs (AMD EPYC).", "Our DFT code, r²SCAN DFPT Γ-point phonons, permittivity and Born charges with their ground state (7 atoms, 128 k-points, further k-points of its own for the field's response): 49 s on 16 vCPUs (AMD EPYC).", "pydefect, finite-size charge corrections, 9 runs: 2 to 3 s each on 4 vCPUs (AMD EPYC), summing to 20 s.", "Its runs, timed or not, include those on the perfect crystal, and the semilocal search for the defect's structures."]}}